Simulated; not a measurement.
{"formula": "K4PuF10", "space_group": "I4/m", "property": "relaxed structure and formation energy", "method": {"name": "r²SCAN", "program": "dft", "known_error": "On compounds of Pa to Cm in our tests, with or without rVV10, it missed over 50 measured formation enthalpies by 0.07 to 0.08 eV per atom and 147 volumes by 2.2% on average."}, "notes": ["A learned potential took the relaxation's first steps, and DFT finished it. No distortion of lower symmetry was looked for, except any that an order of spins or orbitals brings, so the crystal may be unstable against one.", "The values with spin–orbit coupling rest on a further run, with no atom moved and the spins started along c. All the others leave it out. With Pa to Cm we haven't tested the coupling's effect on the formation energy against measurement, and it can differ much between functionals and between programs.", "The hull is built from a list of measured and predicted phases of these elements, in the same method. Most of those were relaxed by a learned potential and then loosely by DFT, which in a few left the potential's cell as it was.", "In our tests the cohesive energies of Th to Cm missed by up to 1 eV per atom.", "The density takes Pu's mass number as 244.", "The states at the Fermi level are averaged over about 0.1 eV.", "A label such as F1 counts that element's sites, in the structure's order.", "The formation energy is relative to bcc K, distorted δ-Pu (not its usual form, antiferromagnetic in r²SCAN, unlike the real metal) and F₂ molecules.", "Our list of phases has no other structure of this formula, so none was compared.", "A partly filled 5f shell has several states in r²SCAN, and a calculation can end in one that is up to 0.1 eV per atom above the lowest, with another gap and another ranking of the magnetic orders.", "The moments on plutonium are the spins alone, without the orbital moment, which opposes the spin and is usually as large or larger. The real moments on plutonium, and their order, may be quite different, or they may vanish.", "Plutonium has no stable isotope, so this crystal is radioactive.", "r²SCAN can give a metal moments that are too large, or that the real one lacks, and can choose the wrong order."], "structure": {"cell": {"a": 9.539, "c": 5.717}, "sites": [["K", "8h", 0.2025, 0.3939, 0], ["Pu", "2a", 0, 0, 0], ["F", "4d", 0, 0.5, 0.25], ["F", "16i", 0.0832, 0.1658, 0.217]], "relaxed_in": "r²SCAN", "before_relaxation": {"source": "a calculated one from the Alexandria database", "space_group": "I4/m", "cell": {"a": 9.616, "c": 5.983}, "sites": [["K", "8h", 0.196, 0.4024, 0], ["Pu", "2a", 0, 0, 0], ["F", "4d", 0, 0.5, 0.25], ["F", "16i", 0.0893, 0.1607, 0.2085]]}}, "values": {"formation_energy_eV_per_atom": -3.039, "energy_above_hull_meV_per_atom": 36, "cohesive_energy_eV_per_atom": 4.07, "band_gap_eV": 0.0, "states_at_fermi_level_per_eV_per_atom": 0.38, "unenhanced_sommerfeld_coefficient_mJ_per_K2_per_mol_of_atoms": 0.9, "density_g_per_cm3": 3.77, "volume_Å3_per_atom": 17.34, "magnetic_order": "ferrimagnetic", "kind_of_order_is_decided_in_this_method": true, "net_moment_μB_per_formula_unit": 0.71, "formation_energy_with_spin_orbit_eV_per_atom": -3.064, "band_gap_with_spin_orbit_eV": 0.0, "states_at_fermi_level_with_spin_orbit_per_eV_per_atom": 0.38, "dimensions_of_bonding": 3, "is_polar": false, "nearest_neighbours_Å": {"Pu–F": 2.16, "K–F": 2.61}, "neighbours": {"K": "8 F at 2.61 to 2.75 Å [distorted KF₈ cube]", "Pu": "8 F at 2.16 Å [PuF₈ cube]", "F1": "4 K at 2.61 Å", "F2": "1 Pu at 2.16 Å and 3 K (1 at 2.67, 1 at 2.73 and 1 at 2.75 Å)"}, "lowest_mixture_of_other_formulas": [{"formula": "K3PuF8", "space_group": "I4/mmm", "share_of_atoms": 0.8, "formation_energy_eV_per_atom": -3.331, "structure_is_from": "OQMD"}, {"formula": "KF2", "space_group": "I4/mmm", "share_of_atoms": 0.2, "formation_energy_eV_per_atom": -2.048, "structure_is_from": "our own calculations"}], "energy_above_that_mixture_meV_per_atom": 36}, "notes_on_the_results": {"notes": ["The relaxed crystal is itself among the listed phases, one from Alexandria.", "Any gap is under 0.05 eV. Its Fermi level lies about 0.4 eV below a gap of about 1.0 eV, with 2 holes between them for every 30 atoms. r²SCAN puts the filled 5f levels of plutonium too high and the empty ones too low, which can close a gap, and then makes its magnetic order unreliable. Such salts are usually insulators, so the real crystal may well have a gap."]}, "run_times": {"relaxation_and_ground_state": ["The learned potential PET-OMat, first guess at the structure, which DFT may not use (15 atoms): 9 s on 4 vCPUs (Intel Xeon).", "r²SCAN single point, 4 runs (15 atoms): from 16 s (81 k-points, spin-polarised, light settings) to 51 s (32 k-points, spin-polarised) on 4 vCPUs, summing to 2.0 min.", "r²SCAN single point, 12 runs (spin-polarised): from 23 s (15 atoms, 81 k-points, light settings) to 15 min (30 atoms, 96 k-points, light settings) on 16 vCPUs (Intel Xeon), summing to 40 min.", "r²SCAN single point (30 atoms, 96 k-points, spin-polarised, light settings): 3.7 min on 32 vCPUs (Intel Xeon).", "r²SCAN relaxation (15 atoms, 160 k-points, spin-polarised, 6 steps): 98 s on 16 vCPUs (Intel Xeon).", "r²SCAN single point with band energies, 2 runs (30 atoms, 180 k-points, spin-polarised): 7.9 min (bands at 61 k-points) and 15 min (bands at 292 k-points) on 16 vCPUs (Intel Xeon).", "r²SCAN single point with density of states (30 atoms, 45 k-points, 360-point k-mesh for the density of states, spin-polarised): 2.4 min on 16 vCPUs (Intel Xeon).", "r²SCAN+SOC single point with density of states (30 atoms, 45 k-points, 360-point k-mesh for the density of states): 34 min on 16 vCPUs (Intel Xeon).", "Together these used 29 vCPU-hours."]}}